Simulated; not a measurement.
{"material": "amorphous SiO₂/largely crystalline HfO₂ with an oxide layer of 50% Dy and 50% La, at 3.6×10¹⁴ cations/cm²", "family": "thinner and thicker dipole layers between amorphous silica and largely crystalline hafnia", "design": {"dopant": "La", "codopant": "Dy", "share": 50, "cations": 4}, "added_cations_1e14_per_cm2": {"Dy": 1.81, "La": 1.81}, "method": "Learned potentials made this structure. NEP89 quenched the two films, and PET-MAD relaxed them, and then, with every mass set to 25 u, melted the middle of the stack at 5000 K, held it at 3200 K for 4.5 ps, cooled it to 1400 K in 9 ps and then to 100 K, and relaxed it. r²SCAN in our DFT code at 500 eV (PAW, Γ point, dipole correction) then relaxed it for up to 12 steps, towards 0.12 eV/Å. Atoms tagged 0 stayed where the potentials put them, and those tagged 2 moved as one body. The undoped stacks' and crystalline oxides' values were calculated beforehand in our DFT code, with the same PAW files. A threshold shift is the vacuum step of a blank, which is the same stack with a layer of HfO₂, less this stack's. The learned potential is poor for open 4f shells, so it melted Y in place of Dy, and only the DFT relaxation tells the two apart. There Dy is trivalent, with its 4f electrons held in the core, so their levels are left out of the gap. The blank's layer has as many cations as this one. What HSE06 adds to the blank is taken from a blank with eight. No cell was tested for whether bonds still join the silica to the hafnia.", "check_against_measurements": "At this dose the method failed its check. With La, Al and Y, mean shifts from the blank were 0.165 V off, where predicting no shift gives 0.166, though the three came out in the measured order. From the stack with no layer, which wasn't the check's zero, they were 0.05 V off. The measured values were interpolated or scaled from other doses, and the other elements and quantities are unchecked at this one. Measured with Dy alone, in other stacks: about −0.25 V from a 1 nm cap, of which an unknown share reached the interface (Van Elshocht et al., Journal of Vacuum Science and Technology B 27, 209, 2009). Measured with La alone, in other stacks: −55 mV for each 10¹⁴/cm² (Suarez-Segovia et al., IEEE Electron Device Letters), and −0.35 V from a cap of unknown dose (Sato et al., VLSI Symposium 2008).", "limits": "There is no silicon channel, gate metal or fixed charge, and the layer was put at the interface by hand. The potentials have no explicit long-range electrostatics. PET-MAD's energies favour large dipoles more than r²SCAN's do, so it probably exaggerates differences between layers. The slab's free faces can set its gap. The melt's height is fixed by an assumed volume for each oxide, which the added thickness mostly repeats.", "note": "This is one small glass. Its step scatters from glass to glass by 0.6 to 1.2 V, depending on the layer, so only the mean of many is a prediction. A state's shares are as our DFT code divides it among the atoms, and another division would give other shares.", "caution": "Some of these results are doubtful; see the notes after them.", "zero_of_the_shifts": "The blank only adds HfO₂ to HfO₂, which should shift nothing, yet its vacuum step lies 0.21 ± 0.05 V from that of the stack with no layer, for an unknown cause. So the zero of these shifts is unsure by about that much, and those from the blank were mostly more negative than the measured ones.", "threshold_shift_of_all_cells_V": {"mean": -0.312, "standard_error": 0.072, "cells": 128, "mean_from_the_stack_with_no_layer": -0.099}, "r2SCAN": {"vacuum_step_hafnia_less_silica_eV": -0.76, "slab_gap_eV": 4.452, "highest_filled_state_shares": {"O": 0.95, "Si": 0.0, "Hf": 0.05, "La": 0.0, "Dy": 0.0}, "lowest_empty_state_shares": {"O": 0.44, "Si": 0.0, "Hf": 0.54, "La": 0.01, "Dy": 0.0}, "threshold_shift_V": 0.247, "largest_force_left_eV_per_angstrom": 0.071, "dopants": {"Dy": {"effective_coordination_number": 5.15, "oxygen_bond_angstrom": 2.24, "share_of_its_oxygens_on_Si": 0.25, "share_of_its_oxygens_on_Hf": 0.88}, "La": {"effective_coordination_number": 4.3, "oxygen_bond_angstrom": 2.345, "share_of_its_oxygens_on_Si": 0.2, "share_of_its_oxygens_on_Hf": 0.8}}, "Si_O_Si_bridges": 46, "oxygens_on_one_Si": 4, "O_O_bonds": 0}, "structure_from_the_learned_potentials": {"cell_angstrom": [10.5, 10.5, 28.0], "elements": "O O O Si O O Si O O Si Si Si O O Si Si O Si O Si O Si Si Si O O Si O Si O O O Si Si O O Si O O Si O O Si O O O O O O O O O O Si O Si Si O O Si O O O O O O O O Si O O O O Hf Hf O O O O O O O O Hf Hf O O Hf O O O Hf O O O O Hf Hf O O O O Hf O Hf O O O Hf O Hf Hf O O O O O Hf Hf Hf O O O Hf Hf O O Hf O Hf O O O Hf O Hf O O O O Hf O Hf O O La O O La O Dy O Dy O", "tags": "0110111100111100010000100000110111010111101111010000110011100111100010102121122122212112121111111122221112222122121112211221221112222211211222111111111111", "positions_angstrom": [[9.99, 1.163, 5.361], [6.911, 1.121, 10.907], [4.901, 9.946, 10.54], [6.334, 0.602, 7.15], [10.32, 8.191, 9.283], [7.492, 5.354, 12.342], [7.904, 3.893, 11.763], [0.494, 9.387, 11.405], [8.33, 4.993, 7.853], [7.31, 4.896, 9.117], [0.085, 1.614, 9.197], [4.319, 8.561, 9.859], [8.395, 9.455, 10.513], [0.632, 2.603, 10.341], [10.016, 8.405, 7.741], [2.273, 7.023, 6.971], [2.165, 5.665, 6.072], [7.669, 6.777, 11.467], [5.89, 4.426, 8.437], [10.462, 2.546, 6.15], [2.137, 4.033, 8.142], [7.879, 7.685, 5.927], [2.867, 4.951, 12.184], [8.198, 4.75, 6.236], [9.816, 9.944, 7.24], [5.176, 10.099, 6.598], [4.969, 8.501, 6.82], [7.59, 0.715, 6.132], [6.64, 1.284, 12.474], [7.271, 6.301, 9.945], [8.616, 7.689, 7.365], [3.881, 4.377, 13.277], [0.413, 3.962, 11.17], [9.742, 8.578, 10.727], [2.608, 6.528, 8.496], [7.638, 3.735, 10.194], [9.007, 10.452, 5.915], [1.448, 4.169, 12.374], [3.2, 4.799, 10.548], [7.819, 0.316, 9.864], [2.068, 2.286, 15.124], [3.49, 7.952, 6.376], [3.93, 7.558, 12.524], [9.252, 7.233, 11.473], [9.076, 1.256, 9.584], [4.986, 1.103, 12.667], [8.546, 9.016, 5.164], [9.497, 3.813, 11.98], [6.987, 0.029, 8.515], [0.841, 7.789, 7.02], [8.214, 6.169, 5.393], [1.482, 3.083, 5.789], [4.588, 7.43, 11.003], [4.102, 10.469, 11.87], [6.249, 7.796, 6.082], [5.566, 3.624, 7.038], [2.183, 5.163, 9.323], [6.864, 7.792, 12.362], [1.075, 0.339, 9.26], [2.477, 4.132, 6.557], [10.492, 2.224, 7.732], [7.097, 2.886, 12.772], [2.639, 0.513, 11.41], [2.703, 8.893, 9.826], [2.647, 6.579, 12.354], [5.664, 2.043, 7.35], [4.088, 3.887, 6.41], [4.992, 8.235, 8.409], [1.724, 10.016, 10.486], [6.736, 4.058, 5.989], [0.688, 5.15, 10.056], [9.41, 3.754, 5.806], [3.731, 0.42, 20.823], [8.911, 0.32, 18.637], [2.319, 5.677, 21.308], [2.588, 2.222, 19.259], [7.609, 0.111, 17.128], [8.939, 2.178, 22.787], [8.941, 9.174, 22.788], [2.742, 5.755, 19.133], [1.204, 0.427, 21.022], [6.455, 3.928, 21.023], [0.882, 9.178, 22.834], [6.563, 5.462, 17.431], [10.235, 0.426, 22.414], [10.194, 5.969, 17.919], [2.436, 0.231, 17.015], [2.32, 9.177, 21.308], [7.967, 4.005, 17.117], [8.94, 5.678, 22.79], [10.213, 9.075, 18.844], [9.171, 3.909, 18.706], [4.461, 2.193, 17.529], [10.286, 0.441, 17.092], [7.896, 5.648, 19.234], [6.715, 8.87, 15.389], [3.646, 7.562, 18.682], [3.443, 6.391, 15.647], [8.983, 7.421, 20.83], [3.69, 9.175, 22.781], [8.983, 0.422, 20.831], [0.881, 2.178, 22.835], [1.125, 9.288, 17.4], [6.231, 5.066, 15.464], [10.48, 6.257, 15.855], [6.456, 0.429, 21.022], [3.73, 3.924, 20.824], [1.202, 3.927, 21.02], [4.983, 7.427, 22.409], [3.424, 4.625, 16.562], [7.571, 9.178, 21.315], [2.318, 2.178, 21.307], [7.691, 9.121, 19.169], [6.129, 2.177, 22.836], [4.539, 7.074, 13.986], [2.512, 7.689, 16.983], [5.354, 4.682, 18.702], [4.982, 0.426, 22.408], [10.235, 3.926, 22.414], [0.444, 2.331, 16.183], [7.675, 7.259, 17.293], [1.204, 7.426, 21.021], [6.456, 7.428, 21.024], [3.594, 3.912, 18.546], [4.983, 3.927, 22.408], [6.13, 5.676, 22.836], [8.18, 2.154, 19.179], [6.488, 8.934, 17.347], [2.401, 9.13, 19.162], [7.57, 2.178, 21.314], [3.688, 2.175, 22.778], [3.69, 5.678, 22.779], [0.883, 5.676, 22.834], [10.235, 7.426, 22.413], [9.319, 1.923, 15.069], [9.068, 7.378, 18.764], [3.732, 7.423, 20.823], [4.845, 9.432, 18.374], [5.046, 7.058, 17.196], [8.98, 3.925, 20.831], [7.57, 5.678, 21.316], [6.129, 9.179, 22.835], [3.636, 0.655, 18.484], [0.229, 2.969, 18.088], [1.694, 6.267, 14.903], [4.076, 2.855, 15.032], [10.387, 8.336, 16.097], [7.437, 0.376, 13.454], [8.775, 10.158, 15.085], [10.384, 4.218, 15.697], [6.783, 6.991, 14.361], [3.743, 9.16, 12.776], [8.361, 3.928, 14.958], [8.819, 6.145, 14.79]]}, "structure_after_r2SCAN": {"cell_angstrom": [10.5, 10.5, 28.0], "elements": "O O O Si O O Si O O Si Si Si O O Si Si O Si O Si O Si Si Si O O Si O Si O O O Si Si O O Si O O Si O O Si O O O O O O O O O O Si O Si Si O O Si O O O O O O O O Si O O O O Hf Hf O O O O O O O O Hf Hf O O Hf O O O Hf O O O O Hf Hf O O O O Hf O Hf O O O Hf O Hf Hf O O O O O Hf Hf Hf O O O Hf Hf O O Hf O Hf O O O Hf O Hf O O O O Hf O Hf O O La O O La O Dy O Dy O", "tags": "0110111100111100010000100000110111010111101111010000110011100111100010102121122122212112121111111122221112222122121112211221221112222211211222111111111111", "positions_angstrom": [[9.99, 1.163, 5.361], [6.939, 1.133, 10.871], [4.941, 9.941, 10.545], [6.334, 0.602, 7.15], [10.343, 8.194, 9.273], [7.529, 5.356, 12.316], [7.946, 3.894, 11.751], [0.522, 9.391, 11.389], [8.33, 4.993, 7.853], [7.31, 4.896, 9.117], [0.12, 1.625, 9.204], [4.354, 8.561, 9.865], [8.415, 9.44, 10.499], [0.632, 2.628, 10.35], [10.016, 8.405, 7.741], [2.273, 7.023, 6.971], [2.165, 5.665, 6.072], [7.705, 6.778, 11.438], [5.89, 4.426, 8.437], [10.462, 2.546, 6.15], [2.137, 4.033, 8.142], [7.879, 7.685, 5.927], [2.971, 4.918, 12.155], [8.198, 4.75, 6.236], [9.816, 9.944, 7.24], [5.176, 10.099, 6.598], [4.969, 8.501, 6.82], [7.59, 0.715, 6.132], [6.747, 1.257, 12.452], [7.287, 6.307, 9.925], [8.616, 7.689, 7.365], [4.037, 4.304, 13.167], [0.461, 3.984, 11.194], [9.771, 8.576, 10.715], [2.608, 6.528, 8.496], [7.697, 3.743, 10.18], [9.007, 10.452, 5.915], [1.528, 4.177, 12.369], [3.243, 4.769, 10.507], [7.847, 0.305, 9.847], [2.338, 2.183, 15.005], [3.49, 7.952, 6.376], [4.071, 7.511, 12.514], [9.294, 7.223, 11.453], [9.12, 1.223, 9.577], [5.1, 1.044, 12.7], [8.546, 9.016, 5.164], [9.542, 3.844, 12.016], [6.987, 0.029, 8.515], [0.841, 7.789, 7.02], [8.214, 6.169, 5.393], [1.482, 3.083, 5.789], [4.674, 7.416, 10.97], [4.175, 10.432, 11.903], [6.249, 7.796, 6.082], [5.566, 3.624, 7.038], [2.201, 5.161, 9.322], [6.916, 7.804, 12.329], [1.147, 0.378, 9.286], [2.477, 4.132, 6.557], [10.492, 2.224, 7.732], [7.164, 2.867, 12.756], [2.699, 0.477, 11.473], [2.738, 8.891, 9.845], [2.782, 6.545, 12.335], [5.664, 2.043, 7.35], [4.088, 3.887, 6.41], [4.992, 8.235, 8.409], [1.775, 10.026, 10.507], [6.736, 4.058, 5.989], [0.719, 5.17, 10.074], [9.41, 3.754, 5.806], [4.168, 0.396, 20.738], [9.325, 0.295, 18.539], [2.756, 5.653, 21.223], [2.975, 2.176, 19.166], [8.002, 0.085, 17.062], [9.376, 2.154, 22.702], [9.378, 9.15, 22.704], [3.155, 5.727, 19.054], [1.641, 0.404, 20.937], [6.892, 3.905, 20.938], [1.319, 9.154, 22.749], [6.936, 5.43, 17.352], [10.672, 0.403, 22.33], [10.555, 6.063, 17.715], [2.885, 0.138, 16.874], [2.757, 9.153, 21.223], [8.38, 4.027, 16.996], [9.377, 5.655, 22.705], [10.598, 9.052, 18.686], [9.55, 3.897, 18.613], [4.812, 2.132, 17.388], [10.688, 0.515, 17.013], [8.299, 5.623, 19.138], [7.004, 8.905, 15.333], [4.006, 7.565, 18.604], [3.726, 6.334, 15.621], [9.42, 7.398, 20.745], [4.127, 9.151, 22.696], [9.42, 0.398, 20.746], [1.318, 2.154, 22.75], [1.504, 9.285, 17.24], [6.551, 5.036, 15.395], [10.742, 6.323, 15.674], [6.893, 0.406, 20.937], [4.167, 3.9, 20.74], [1.639, 3.903, 20.935], [5.42, 7.403, 22.324], [3.711, 4.55, 16.486], [8.008, 9.154, 21.23], [2.755, 2.154, 21.222], [8.092, 9.093, 19.087], [6.566, 2.153, 22.751], [4.746, 7.008, 13.93], [2.85, 7.655, 16.923], [5.752, 4.549, 18.562], [5.42, 0.402, 22.323], [10.672, 3.902, 22.329], [0.725, 2.427, 16.027], [8.033, 7.253, 17.194], [1.642, 7.402, 20.936], [6.893, 7.405, 20.939], [3.95, 3.87, 18.453], [5.42, 3.903, 22.324], [6.567, 5.653, 22.752], [8.627, 2.138, 19.065], [6.859, 8.923, 17.288], [2.776, 9.134, 19.071], [8.007, 2.154, 21.229], [4.125, 2.151, 22.693], [4.127, 5.654, 22.694], [1.32, 5.652, 22.749], [10.672, 7.402, 22.329], [9.578, 1.961, 14.964], [9.43, 7.375, 18.676], [4.169, 7.399, 20.738], [5.227, 9.395, 18.324], [5.404, 7.012, 17.143], [9.417, 3.902, 20.746], [8.007, 5.654, 21.231], [6.566, 9.155, 22.751], [4.009, 0.611, 18.38], [0.663, 3.131, 17.918], [2.011, 6.261, 14.833], [4.364, 2.782, 14.942], [10.77, 8.429, 15.86], [7.635, 0.361, 13.359], [9.087, 10.213, 14.98], [10.681, 4.285, 15.467], [6.996, 7.014, 14.338], [3.855, 9.109, 12.8], [8.631, 3.982, 14.807], [9.063, 6.21, 14.624]]}, "notes_on_the_results": {"known_limit": "Where our DFT code holds a lanthanide's 4f shell in the core, it uses pslibrary's PAW files with an added f projector. That projector was set by agreement with VASP, so a repeat in VASP isn't wholly independent. "}, "run_times": ["melt and quench of 2 cells with the learned potential PET-MAD, 64 runs (154 atoms): 1,974 to 5,751 s each on 4 vCPUs (AMD EPYC, Intel Xeon).", "r²SCAN relaxation in our DFT code, 128 runs (154 atoms): 101 to 719 s each on 16 vCPUs (AMD EPYC, Intel Xeon).", "HSE06 single point in our DFT code, 4 runs (154 atoms): 476 to 935 s each on 16 vCPUs (AMD EPYC, Intel Xeon)."]}